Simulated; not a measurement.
{"formula": "SrAgSbSe3", "space_group": "P2_1/m", "property": "Mössbauer parameters", "of": {"nucleus": "121Sb"}, "method": {"name": "r²SCAN+rVV10", "program": "dft", "known_error": "In our tests its isomer shifts missed 16 measured ones by 0.5 mm/s on average, and its quadrupole couplings missed 83 measured ones of various elements, three of them Sb's, by 10% in the median."}, "notes": ["The parameters are for atoms at rest. Velocities are for the γ ray of 37.13 keV. The coupling is eQVzz, for the ground level's tabulated quadrupole moment Q of −543 mb (Stone, IAEA, INDC(NDS)-0833, 2021).", "The isomer shift is against InSb, from the density at the nucleus by a straight line that is fitted to the measured shifts of 16 sites. In our tests that line put InSb itself at +0.47 mm/s, and not at zero. How well it ranks similar crystals hasn't been tested.", "Spin–orbit coupling is left out, which can move the gradients at and beside Sb. In our tests it moved some heavy elements' by next to nothing, and Bi's in Bi₂Se₃ by over half.", "The remaining notes are on the crystal's structure and ground state.", "r²SCAN+rVV10 puts Cu's and Ag's filled d levels too high, so such a compound's gap is typically 0.6 to 1.1 eV too narrow, and can close."], "values": {"sites": {"Sb": {"isomer_shift_mm_per_s": -8.2, "quadrupole_coupling_mm_per_s": 2.98, "Vzz_1e21_V_per_m2": -6.8, "asymmetry": 0.04, "Vzz_axis": "towards a neighbouring Se"}}}, "structure": {"cell": {"a": 8.382, "b": 4.177, "c": 9.255, "beta": 104.38}, "sites": [["Ag", "2e", 0.0869, 0.25, 0.0869], ["Sr", "2e", 0.1999, 0.25, 0.7532], ["Sb", "2e", 0.6779, 0.25, 0.6513], ["Se", "2e", 0.0975, 0.25, 0.3834], ["Se", "2e", 0.5631, 0.25, 0.3448], ["Se", "2e", 0.7409, 0.25, 0.9867]], "relaxed_in": "r²SCAN+rVV10", "starting_structure": "a calculated one from the Alexandria database"}, "ground_state": {"method": "r²SCAN+rVV10", "program": "dft", "energy_above_hull_meV_per_atom": 56, "magnetic_order": "none"}, "notes_on_the_results": {"notes": ["By Löwdin's projections, Sb's valence shell holds 1.94 s and 2.38 p electrons, of which the p orbital along the axis of Vzz holds 0.82 electrons, and the two across it 0.78 each on average. These counts move charge from anions to cations, so they compare only between sites with like neighbours, and to about 0.03 electron. In our tests an imbalance of under 0.2 electron followed the gradient poorly. In a few test crystals an s electron was worth about −19 mm/s of shift, and a p electron +1."]}, "run_times": {"this_property": ["r²SCAN+rVV10 single point with electric field gradients (12 atoms, 140 k-points): 12 s on 16 vCPUs (AMD EPYC).", "r²SCAN+rVV10 single point (12 atoms, 140 k-points): 15 s on 16 vCPUs (AMD EPYC).", "Together these used 7.2 vCPU-minutes."]}}